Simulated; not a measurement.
{"formula": "Zn2SnF6", "space_group": "P-31m", "property": "lattice thermal conductivity", "of": {"temperature_K": 300}, "method": {"name": "harmonic phonons by finite displacements in r²SCAN", "program": "Our DFT code for the forces and phonopy 4.13 for the interpolation, with our own scripts for the force constants and sums", "known_error": "In our tests of r²SCAN, 11 of 136 crystals with a measured structure had an imaginary mode, and in 7 crystals whose lowest mode was at 20i to 73i cm⁻¹, VASP's lay within 9 cm⁻¹ of it."}, "notes": ["The values leave out spin–orbit coupling.", "The remaining notes are on the crystal's structure and ground state.", "The gap of a halide in r²SCAN is typically 25 to 35% too narrow, by our tests."], "caution": "Some of these results are doubtful; see the notes after them.", "structure": {"cell": {"a": 5.332, "c": 5.109}, "sites": [["Zn", "2c", "1/3", "2/3", 0], ["Sn", "1b", 0, 0, 0.5], ["F", "6k", 0.3628, 0, 0.2165]], "relaxed_in": "r²SCAN", "starting_structure": "a calculated one from the Alexandria database"}, "values": {"conductivity_W_per_m_K": null}, "ground_state": {"method": "r²SCAN", "program": "our DFT code", "energy_above_hull_meV_per_atom": 48, "magnetic_order": "none"}, "notes_on_the_results": {"notes": ["No conductivity was calculated, since the Boltzmann equation needs every phonon to be real.", "There are imaginary modes at 2 of the 8 wavevectors that were calculated. The lowest calculated mode is 32i cm⁻¹ at L. It has 46% of its kinetic energy on F, 40% on Zn and 14% on Sn. F moves furthest. So the crystal would distort at 0 K, unless zero-point motion prevents it. Heat can make such a structure stable, which harmonic phonons can't show."]}, "run_times": {"this_property": ["Our DFT code, r²SCAN single point, 29 runs: from 7 s (9 atoms, 96 k-points) to 20 s (18 atoms, 48 k-points) on 4 vCPUs (AMD EPYC), summing to 7.6 min.", "Our DFT code, r²SCAN single point, 25 runs: from 10 s (27 atoms, 32 k-points) to 24 s (54 atoms, 16 k-points) on 16 vCPUs (AMD EPYC), summing to 7.3 min.", "Our DFT code, r²SCAN DFPT permittivity and Born charges with their ground state (9 atoms, 81 k-points, further k-points of its own for the field's response): 23 s on 4 vCPUs (AMD EPYC).", "phonopy, phonon spectrum and thermal properties from given force constants (9 atoms): 2 s on 4 vCPUs (Intel Xeon).", "phonopy, phonon density of states from given force constants (9 atoms): 2 s on 4 vCPUs (Intel Xeon).", "Together these used 2.5 vCPU-hours."]}}